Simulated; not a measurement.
{"series": "Core levels after adsorption of HfCl4 on Si(111)", "what_changes": "how the surface is ended", "about": "These values are gathered from the members' own records, and the series may have further members that aren't given here. A pair of members is compared in the methods that have both. The methods disagree on it if two put it in opposite orders, each by more than any stated margin, and it's otherwise too close to tell if one is within that margin. Signs are counted likewise. A percentage is null where the mean size is within the margin. Agreement between methods doesn't show that they're right.", "quantities": [{"quantity": "Hf 4f7/2 binding energy from the clean face's vacuum level, in eV", "methods_and_checks": ["Plane-wave PAW DFT in VASP 6.6.1, as the difference of total energies with and without a core hole, corrected on a surface for the hole's periodic images. Each functional takes the same structure, which r²SCAN+rVV10 in our DFT code relaxed, mostly from a learned potential's proposal. Each element's binding energies are tied to one measured line, so the functionals' agreement on their size shows little, and it's their changes between members that test them. The runs have a frozen core, and on our test molecules r²SCAN's 2p shifts of Al, Si, P and S were on average 6 to 7% larger than all-electron PySCF's, by up to 0.6 eV, and some metals' were off by as large a share or more. A small shift whose initial- and final-state parts nearly cancel can be off by a larger one. A member with unlike atoms of an element gives the sort that its note names. Unless the quantity names an element, that atom can be of another element from one member to the next, as the one that binds comes first. Outside metals each face has its own zero, its vacuum level, so a change of binding energy between faces includes that of their potentials, and spectra wouldn't show it as it stands. Members can differ in their site and coverage, and their own records have the known errors."], "members": [{"member": "bare Si(111), with adatoms and rest atoms (2×2)", "note": "4f7/2 of Hf in HfCl4, bonded to 4 Cl, and to Si of the surface; its own record has a doubt; its sort is unchecked against measurements. Its energy was slow to settle, probably as electrons drifted into a level that the hole pulls down, so every functional's value may include some or all of that transfer.", "r²SCAN": 21.72, "HSE06": 21.71, "PBEsol": 21.36}, {"member": "Si(111), with one OH on each top Si atom", "note": "4f7/2 of Hf in HfCl4, bonded to 4 Cl, and to 2 O of the surface; its own record has a doubt; its sort is unchecked against measurements. Its energy was slow to settle, probably as electrons drifted into a level that the hole pulls down, so every functional's value may include some or all of that transfer.", "r²SCAN": 21.86, "HSE06": 21.91, "PBEsol": 21.45}], "agreement": {"margin": 0.1, "all methods": {"on_each_member's_sign": {"agree": 2, "disagree": 0}, "on_each_pair's_order": {"agree": 0, "disagree": 0, "too_close_to_tell": 1}}, "HSE06 against r²SCAN": {"on_each_member's_sign": {"agree": 2, "disagree": 0}, "on_each_pair's_order": {"agree": 1, "disagree": 0}, "mean_difference": 0.02, "mean_absolute_difference_as_percent_of_the_mean_size": 0.1, "mean_absolute_difference_in_changes_between_members_as_percent_of_their_mean_size": 42.9}, "PBEsol against r²SCAN": {"on_each_member's_sign": {"agree": 2, "disagree": 0}, "on_each_pair's_order": {"agree": 0, "disagree": 0, "too_close_to_tell": 1}, "mean_difference": -0.385, "mean_absolute_difference_as_percent_of_the_mean_size": 1.8, "mean_absolute_difference_in_changes_between_members_as_percent_of_their_mean_size": 35.7}}}, {"quantity": "shift from free HfCl4's Hf bonded to 4 Cl, in eV", "methods_and_checks": ["Plane-wave PAW DFT in VASP 6.6.1, as the difference of total energies with and without a core hole, corrected on a surface for the hole's periodic images. Each functional takes the same structure, which r²SCAN+rVV10 in our DFT code relaxed, mostly from a learned potential's proposal. Each element's binding energies are tied to one measured line, so the functionals' agreement on their size shows little, and it's their changes between members that test them. The runs have a frozen core, and on our test molecules r²SCAN's 2p shifts of Al, Si, P and S were on average 6 to 7% larger than all-electron PySCF's, by up to 0.6 eV, and some metals' were off by as large a share or more. A small shift whose initial- and final-state parts nearly cancel can be off by a larger one. A member with unlike atoms of an element gives the sort that its note names. Unless the quantity names an element, that atom can be of another element from one member to the next, as the one that binds comes first. Outside metals each face has its own zero, its vacuum level, so a change of binding energy between faces includes that of their potentials, and spectra wouldn't show it as it stands. Members can differ in their site and coverage, and their own records have the known errors."], "members": [{"member": "bare Si(111), with adatoms and rest atoms (2×2)", "note": "4f7/2 of Hf in HfCl4, bonded to 4 Cl, and to Si of the surface; counted from free HfCl4's Hf bonded to 4 Cl; its own record has a doubt; its sort is unchecked against measurements. Its energy was slow to settle, probably as electrons drifted into a level that the hole pulls down, so every functional's value may include some or all of that transfer.", "r²SCAN": -2.55, "HSE06": -2.55, "PBEsol": -2.53}, {"member": "Si(111), with one OH on each top Si atom", "note": "4f7/2 of Hf in HfCl4, bonded to 4 Cl, and to 2 O of the surface; counted from free HfCl4's Hf bonded to 4 Cl; its own record has a doubt; its sort is unchecked against measurements. Its energy was slow to settle, probably as electrons drifted into a level that the hole pulls down, so every functional's value may include some or all of that transfer.", "r²SCAN": -2.4, "HSE06": -2.36, "PBEsol": -2.43}], "agreement": {"margin": 0.1, "all methods": {"on_each_member's_sign": {"agree": 2, "disagree": 0}, "on_each_pair's_order": {"agree": 0, "disagree": 0, "too_close_to_tell": 1}}, "HSE06 against r²SCAN": {"on_each_member's_sign": {"agree": 2, "disagree": 0}, "on_each_pair's_order": {"agree": 1, "disagree": 0}, "mean_difference": 0.02, "mean_absolute_difference_as_percent_of_the_mean_size": 0.8, "mean_absolute_difference_in_changes_between_members_as_percent_of_their_mean_size": 26.7}, "PBEsol against r²SCAN": {"on_each_member's_sign": {"agree": 2, "disagree": 0}, "on_each_pair's_order": {"agree": 0, "disagree": 0, "too_close_to_tell": 1}, "mean_difference": -0.005, "mean_absolute_difference_as_percent_of_the_mean_size": 1.0, "mean_absolute_difference_in_changes_between_members_as_percent_of_their_mean_size": 33.3}}}, {"quantity": "Cl 2p3/2 binding energy from the clean face's vacuum level, in eV", "methods_and_checks": ["Plane-wave PAW DFT in VASP 6.6.1, as the difference of total energies with and without a core hole, corrected on a surface for the hole's periodic images. Each functional takes the same structure, which r²SCAN+rVV10 in our DFT code relaxed, mostly from a learned potential's proposal. Each element's binding energies are tied to one measured line, so the functionals' agreement on their size shows little, and it's their changes between members that test them. The runs have a frozen core, and on our test molecules r²SCAN's 2p shifts of Al, Si, P and S were on average 6 to 7% larger than all-electron PySCF's, by up to 0.6 eV, and some metals' were off by as large a share or more. A small shift whose initial- and final-state parts nearly cancel can be off by a larger one. A member with unlike atoms of an element gives the sort that its note names. Unless the quantity names an element, that atom can be of another element from one member to the next, as the one that binds comes first. Outside metals each face has its own zero, its vacuum level, so a change of binding energy between faces includes that of their potentials, and spectra wouldn't show it as it stands. Members can differ in their site and coverage, and their own records have the known errors."], "members": [{"member": "bare Si(111), with adatoms and rest atoms (2×2)", "note": "2p3/2 of Cl in HfCl4, bonded to Hf, and to Si of the surface; its own record has a doubt; its sort is unchecked against measurements", "r²SCAN": 204.15, "HSE06": 204.12, "PBEsol": 204.11}, {"member": "Si(111), with one OH on each top Si atom", "note": "2p3/2 of Cl in HfCl4, bonded to Hf; its sort is unchecked against measurements", "r²SCAN": 203.26, "HSE06": 203.27, "PBEsol": 203.28}], "agreement": {"margin": 0.1, "all methods": {"on_each_member's_sign": {"agree": 2, "disagree": 0}, "on_each_pair's_order": {"agree": 1, "disagree": 0}}, "HSE06 against r²SCAN": {"on_each_member's_sign": {"agree": 2, "disagree": 0}, "on_each_pair's_order": {"agree": 1, "disagree": 0}, "mean_difference": -0.01, "mean_absolute_difference_as_percent_of_the_mean_size": 0.0, "mean_absolute_difference_in_changes_between_members_as_percent_of_their_mean_size": 4.5}, "PBEsol against r²SCAN": {"on_each_member's_sign": {"agree": 2, "disagree": 0}, "on_each_pair's_order": {"agree": 1, "disagree": 0}, "mean_difference": -0.01, "mean_absolute_difference_as_percent_of_the_mean_size": 0.0, "mean_absolute_difference_in_changes_between_members_as_percent_of_their_mean_size": 6.7}}}, {"quantity": "shift from free HfCl4's Cl bonded to Hf, in eV", "methods_and_checks": ["Plane-wave PAW DFT in VASP 6.6.1, as the difference of total energies with and without a core hole, corrected on a surface for the hole's periodic images. Each functional takes the same structure, which r²SCAN+rVV10 in our DFT code relaxed, mostly from a learned potential's proposal. Each element's binding energies are tied to one measured line, so the functionals' agreement on their size shows little, and it's their changes between members that test them. The runs have a frozen core, and on our test molecules r²SCAN's 2p shifts of Al, Si, P and S were on average 6 to 7% larger than all-electron PySCF's, by up to 0.6 eV, and some metals' were off by as large a share or more. A small shift whose initial- and final-state parts nearly cancel can be off by a larger one. A member with unlike atoms of an element gives the sort that its note names. Unless the quantity names an element, that atom can be of another element from one member to the next, as the one that binds comes first. Outside metals each face has its own zero, its vacuum level, so a change of binding energy between faces includes that of their potentials, and spectra wouldn't show it as it stands. Members can differ in their site and coverage, and their own records have the known errors."], "members": [{"member": "bare Si(111), with adatoms and rest atoms (2×2)", "note": "2p3/2 of Cl in HfCl4, bonded to Hf, and to Si of the surface; counted from free HfCl4's Cl bonded to Hf; its own record has a doubt; its sort is unchecked against measurements", "r²SCAN": -1.97, "HSE06": -2.03, "PBEsol": -2.03}, {"member": "Si(111), with one OH on each top Si atom", "note": "2p3/2 of Cl in HfCl4, bonded to Hf; counted from free HfCl4's Cl bonded to Hf; its sort is unchecked against measurements", "r²SCAN": -2.87, "HSE06": -2.88, "PBEsol": -2.85}], "agreement": {"margin": 0.1, "all methods": {"on_each_member's_sign": {"agree": 2, "disagree": 0}, "on_each_pair's_order": {"agree": 1, "disagree": 0}}, "HSE06 against r²SCAN": {"on_each_member's_sign": {"agree": 2, "disagree": 0}, "on_each_pair's_order": {"agree": 1, "disagree": 0}, "mean_difference": -0.035, "mean_absolute_difference_as_percent_of_the_mean_size": 1.4, "mean_absolute_difference_in_changes_between_members_as_percent_of_their_mean_size": 5.6}, "PBEsol against r²SCAN": {"on_each_member's_sign": {"agree": 2, "disagree": 0}, "on_each_pair's_order": {"agree": 1, "disagree": 0}, "mean_difference": -0.02, "mean_absolute_difference_as_percent_of_the_mean_size": 1.7, "mean_absolute_difference_in_changes_between_members_as_percent_of_their_mean_size": 8.9}}}]}